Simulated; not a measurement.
{"material": "amorphous SiO₂/largely crystalline HfO₂ with an oxide layer of 75% In and 25% V", "family": "dipole layers between amorphous silica and largely crystalline hafnia", "design": {"dopant": "In", "codopant": "V", "share": 25}, "added_cations_1e14_per_cm2": {"In": 5.44, "V": 1.81}, "method": "Learned potentials made this structure. NEP89 quenched the two films, and PET-MAD relaxed them, and then, with every mass set to 25 u, melted the middle of the stack at 5000 K, held it at 3200 K for 4.5 ps, cooled it to 1400 K in 9 ps and then to 100 K, and relaxed it. r²SCAN at 500 eV (PAW, Γ point, dipole correction) then relaxed it for up to 12 steps, towards 0.12 eV/Å. Atoms tagged 0 stayed where the potentials put them, and those tagged 2 moved as one body. The undoped stacks' and crystalline oxides' values were calculated beforehand in the DFT code, with the same PAW files. A threshold shift is the vacuum step of a blank, which is the same stack with a layer of HfO₂, less this stack's.", "check_against_measurements": "This method missed its check: for six elements, differences between mean shifts were 0.32 V off, where 0.25 was allowed and predicting no change gives 0.44. That supports a large change's direction, and not its size. The other quantities are unchecked. No measured shift was compared for In. No measured shift was compared for V.", "limits": "There is no silicon channel, gate metal or fixed charge, and the layer was put at the interface by hand. The potentials have no explicit long-range electrostatics. PET-MAD's energies favour large dipoles more than r²SCAN's do, so it probably exaggerates differences between layers. The slab's free faces can set its gap. The melt's height is fixed by an assumed volume for each oxide, which the added thickness mostly repeats.", "note": "This is one small glass. Its step scatters from glass to glass by 0.6 to 1.2 V, depending on the layer, so only the mean of many is a prediction. A state's shares are as the DFT code divides it among the atoms, and another division would give other shares.", "zero_of_the_shifts": "The blank only adds HfO₂ to HfO₂, which should shift nothing, yet its vacuum step lies 0.26 ± 0.05 V from that of the stack with no layer, for an unknown cause. So the zero of these shifts is unsure by about that much, and those from the blank were mostly more negative than the measured ones. This layer's mean shift is negative from the blank and positive from the stack with no layer, so the calculation doesn't show which way it moves a threshold.", "threshold_shift_of_all_cells_V": {"mean": -0.093, "standard_error": 0.066, "cells": 123, "mean_from_the_stack_with_no_layer": 0.174}, "r2SCAN": {"vacuum_step_hafnia_less_silica_eV": -1.409, "slab_gap_eV": 2.456, "highest_filled_state_shares": {"O": 0.96, "Si": 0.03, "Hf": 0.0, "V": 0.0, "In": 0.01}, "lowest_empty_state_shares": {"O": 0.29, "Si": 0.0, "Hf": 0.01, "V": 0.6, "In": 0.1}, "threshold_shift_V": 0.635, "largest_force_left_eV_per_angstrom": 0.101, "dopants": {"In": {"effective_coordination_number": 4.68, "oxygen_bond_angstrom": 2.128, "share_of_its_oxygens_on_Si": 0.14, "share_of_its_oxygens_on_Hf": 0.57}, "V": {"effective_coordination_number": 3.81, "oxygen_bond_angstrom": 1.721, "share_of_its_oxygens_on_Si": 0.12, "share_of_its_oxygens_on_Hf": 0.38}}, "Si_O_Si_bridges": 46, "oxygens_on_one_Si": 4, "O_O_bonds": 0}, "structure_from_the_learned_potentials": {"cell_angstrom": [10.5, 10.5, 29.0], "elements": "O O O O O O Si O O O O Si O Si O O O O O O Si Si O O O Si O O Si Si O O Si O O O Si Si O O O Si O Si O Si O O O O O Si Si Si O O Si Si O Si O Si O Si O O O Si O O O Si O O O Hf O O O Hf Hf Hf O O O Hf Hf O O O O O O O O O O O Hf O O Hf O Hf O Hf O O Hf Hf O O Hf O O Hf Hf Hf O O O O O Hf Hf Hf O O O O O O Hf O O O Hf Hf O O Hf Hf O O O O O O O V In O O O O In O O In O In O O In V In", "tags": "1000110101101101010001000110101111010011010010111001100011011011001000101211222212112122121222211111122121122121211221122221211112122112111222121111111111111111111111", "positions_angstrom": [[2.304, 6.004, 15.025], [0.661, 9.747, 8.139], [6.392, 0.08, 5.874], [7.056, 6.276, 7.763], [1.416, 0.741, 13.227], [6.708, 4.106, 9.529], [3.548, 4.322, 8.385], [9.447, 0.176, 12.418], [1.014, 5.761, 5.516], [2.368, 8.779, 10.34], [7.061, 9.128, 12.673], [2.032, 4.522, 5.814], [3.397, 6.587, 11.687], [6.695, 10.179, 9.748], [0.21, 8.219, 6.02], [8.662, 2.347, 9.52], [8.786, 9.761, 6.863], [3.713, 5.241, 9.672], [6.623, 9.384, 8.288], [3.448, 2.837, 9.033], [7.683, 5.137, 8.694], [5.469, 9.636, 12.375], [4.848, 4.446, 7.416], [6.923, 8.059, 5.938], [3.56, 4.6, 5.163], [10.277, 5.948, 9.431], [4.857, 4.399, 12.038], [0.083, 6.417, 7.927], [1.677, 10.004, 9.49], [8.781, 2.547, 7.888], [8.132, 9.7, 10.376], [2.3, 4.168, 11.716], [2.834, 8.088, 11.751], [4.05, 8.817, 12.525], [0.452, 0.403, 5.76], [0.129, 2.67, 11.899], [10.4, 6.648, 6.317], [6.131, 1.59, 6.441], [0.389, 4.527, 9.952], [9.347, 8.018, 12.241], [1.228, 3.154, 5.366], [0.69, 4.16, 11.53], [7.602, 1.926, 7.0], [0.953, 1.858, 6.327], [0.372, 7.104, 10.372], [5.069, 4.354, 5.809], [8.676, 5.889, 9.717], [5.501, 9.722, 10.739], [7.116, 3.122, 11.871], [2.431, 1.623, 6.936], [10.278, 2.245, 7.381], [0.374, 1.014, 12.05], [7.226, 2.721, 10.277], [3.51, 1.493, 8.128], [5.62, 2.829, 5.489], [5.017, 1.381, 7.594], [8.51, 9.391, 11.936], [6.16, 4.0, 12.934], [8.871, 6.285, 5.83], [3.588, 5.06, 11.292], [0.87, 0.435, 10.574], [7.275, 6.494, 6.172], [6.811, 5.464, 13.456], [0.169, 7.116, 11.981], [2.263, 4.556, 7.426], [8.531, 4.134, 7.756], [6.48, 1.319, 9.895], [10.399, 9.663, 6.693], [6.222, 5.468, 5.417], [3.064, 0.186, 8.938], [1.439, 7.912, 12.622], [7.186, 9.444, 6.753], [0.455, 5.028, 16.504], [3.989, 10.208, 23.825], [3.97, 9.231, 19.894], [9.244, 8.083, 19.64], [9.225, 2.561, 21.824], [7.485, 7.768, 23.78], [7.491, 10.21, 23.828], [5.736, 3.809, 23.408], [5.788, 2.763, 19.717], [7.488, 1.15, 22.302], [9.265, 9.408, 17.969], [7.448, 1.387, 20.139], [3.987, 2.515, 23.775], [0.493, 0.217, 18.372], [3.991, 6.395, 22.302], [9.238, 0.031, 22.014], [9.178, 4.211, 18.284], [3.986, 4.958, 23.833], [0.483, 9.194, 19.831], [2.231, 2.555, 21.822], [0.491, 4.955, 23.837], [9.233, 7.809, 21.822], [5.74, 0.032, 22.01], [0.478, 3.883, 20.028], [7.426, 10.345, 16.168], [9.258, 6.697, 18.103], [2.226, 2.794, 19.72], [7.552, 6.666, 20.115], [0.476, 1.402, 20.135], [5.741, 9.06, 23.4], [5.734, 2.558, 21.819], [4.05, 5.364, 18.455], [7.486, 4.96, 23.837], [9.179, 2.745, 19.727], [2.145, 3.183, 15.123], [0.481, 2.513, 23.778], [9.235, 3.81, 23.412], [5.679, 8.096, 19.646], [5.74, 5.279, 22.018], [4.016, 1.399, 20.103], [7.488, 6.398, 22.307], [3.921, 6.678, 20.133], [9.176, 1.395, 18.229], [2.242, 9.057, 23.4], [0.492, 6.392, 22.305], [7.466, 0.139, 18.296], [2.365, 6.787, 18.002], [2.247, 7.804, 21.815], [7.481, 2.517, 23.78], [3.995, 7.766, 23.773], [9.24, 5.283, 22.025], [2.257, 8.092, 19.664], [3.988, 1.146, 22.3], [0.416, 5.274, 18.591], [0.514, 6.676, 20.103], [5.816, 1.499, 18.114], [2.211, 1.465, 18.228], [0.497, 7.763, 23.772], [4.029, 3.923, 19.865], [2.24, 5.277, 22.015], [9.239, 9.062, 23.405], [2.267, 9.443, 18.026], [5.706, 6.625, 18.269], [0.489, 10.204, 23.831], [7.463, 5.38, 18.491], [3.951, 0.232, 18.386], [7.423, 3.952, 19.996], [2.236, 0.029, 22.011], [0.487, 1.145, 22.305], [2.237, 3.809, 23.408], [7.49, 5.637, 16.249], [5.741, 7.808, 21.815], [3.957, 4.676, 16.468], [0.511, 0.36, 16.252], [5.682, 7.591, 15.148], [0.226, 8.076, 15.691], [4.134, 1.149, 16.228], [6.953, 6.585, 14.838], [5.408, 9.876, 15.439], [8.306, 7.643, 14.758], [5.884, 3.194, 14.294], [0.081, 5.495, 12.387], [2.167, 4.243, 18.148], [9.353, 9.657, 15.759], [5.581, 9.464, 17.95], [7.458, 9.179, 19.746], [9.58, 6.406, 15.947], [5.847, 4.075, 18.008], [2.256, 0.8, 15.086], [3.314, 9.404, 15.358], [5.333, 0.225, 13.546], [2.235, 7.915, 16.137], [2.206, 4.607, 15.953], [5.2, 2.958, 16.192]]}, "structure_after_r2SCAN": {"cell_angstrom": [10.5, 10.5, 29.0], "elements": "O O O O O O Si O O O O Si O Si O O O O O O Si Si O O O Si O O Si Si O O Si O O O Si Si O O O Si O Si O Si O O O O O Si Si Si O O Si Si O Si O Si O Si O O O Si O O O Si O O O Hf O O O Hf Hf Hf O O O Hf Hf O O O O O O O O O O O Hf O O Hf O Hf O Hf O O Hf Hf O O Hf O O Hf Hf Hf O O O O O Hf Hf Hf O O O O O O Hf O O O Hf Hf O O Hf Hf O O O O O O O V In O O O O In O O In O In O O In V In", "tags": "1000110101101101010001000110101111010011010010111001100011011011001000101211222212112122121222211111122121122121211221122221211112122112111222121111111111111111111111", "positions_angstrom": [[2.168, 5.78, 14.515], [0.661, 9.747, 8.139], [6.392, 0.08, 5.874], [7.056, 6.276, 7.763], [1.477, 0.654, 12.932], [6.694, 4.101, 9.491], [3.548, 4.322, 8.385], [9.414, 0.164, 12.393], [1.014, 5.761, 5.516], [2.311, 8.796, 10.334], [7.018, 9.15, 12.566], [2.032, 4.522, 5.814], [3.337, 6.55, 11.686], [6.681, 10.203, 9.696], [0.21, 8.219, 6.02], [8.663, 2.331, 9.508], [8.786, 9.761, 6.863], [3.643, 5.272, 9.648], [6.623, 9.384, 8.288], [3.448, 2.837, 9.033], [7.683, 5.137, 8.694], [5.427, 9.651, 12.249], [4.848, 4.446, 7.416], [6.923, 8.059, 5.938], [3.56, 4.6, 5.163], [10.259, 5.942, 9.418], [4.77, 4.276, 11.898], [0.083, 6.417, 7.927], [1.657, 10.02, 9.457], [8.781, 2.547, 7.888], [8.125, 9.746, 10.316], [2.215, 4.153, 11.685], [2.806, 8.065, 11.706], [4.066, 8.76, 12.426], [0.452, 0.403, 5.76], [0.037, 2.666, 11.875], [10.4, 6.648, 6.317], [6.131, 1.59, 6.441], [0.332, 4.506, 9.93], [9.318, 8.032, 12.176], [1.228, 3.154, 5.366], [0.611, 4.149, 11.508], [7.602, 1.926, 7.0], [0.953, 1.858, 6.327], [0.384, 7.079, 10.365], [5.069, 4.354, 5.809], [8.661, 5.903, 9.72], [5.46, 9.731, 10.632], [7.126, 3.08, 11.783], [2.431, 1.623, 6.936], [10.278, 2.245, 7.381], [0.313, 1.014, 11.922], [7.214, 2.708, 10.205], [3.51, 1.493, 8.128], [5.62, 2.829, 5.489], [5.017, 1.381, 7.594], [8.478, 9.401, 11.86], [6.116, 3.961, 12.749], [8.871, 6.285, 5.83], [3.506, 5.03, 11.252], [0.752, 0.471, 10.431], [7.275, 6.494, 6.172], [6.714, 5.478, 13.12], [0.138, 7.112, 11.961], [2.263, 4.556, 7.426], [8.531, 4.134, 7.756], [6.452, 1.327, 9.818], [10.399, 9.663, 6.693], [6.222, 5.468, 5.417], [3.064, 0.186, 8.938], [1.42, 7.896, 12.609], [7.186, 9.444, 6.753], [0.278, 4.892, 16.026], [3.797, 10.1, 23.333], [3.787, 9.11, 19.429], [9.054, 7.979, 19.156], [9.033, 2.454, 21.332], [7.293, 7.66, 23.288], [7.299, 10.103, 23.336], [5.544, 3.701, 22.916], [5.613, 2.676, 19.255], [7.296, 1.043, 21.811], [9.096, 9.299, 17.514], [7.261, 1.287, 19.669], [3.794, 2.407, 23.283], [0.296, 0.097, 17.932], [3.799, 6.287, 21.81], [9.046, -0.077, 21.522], [8.986, 4.108, 17.809], [3.793, 4.85, 23.341], [0.276, 9.08, 19.396], [2.039, 2.447, 21.33], [0.299, 4.847, 23.345], [9.041, 7.701, 21.33], [5.548, -0.076, 21.518], [0.289, 3.786, 19.547], [7.284, 10.254, 15.75], [9.082, 6.597, 17.614], [2.033, 2.705, 19.236], [7.371, 6.574, 19.642], [0.288, 1.303, 19.663], [5.548, 8.952, 22.908], [5.542, 2.451, 21.328], [3.874, 5.271, 17.99], [7.294, 4.852, 23.345], [8.996, 2.65, 19.249], [1.947, 3.002, 14.735], [0.289, 2.405, 23.286], [9.043, 3.702, 22.92], [5.492, 8.009, 19.172], [5.548, 5.172, 21.526], [3.834, 1.296, 19.604], [7.296, 6.29, 21.816], [3.716, 6.563, 19.652], [8.994, 1.304, 17.76], [2.05, 8.949, 22.908], [0.3, 6.284, 21.813], [7.316, 0.06, 17.824], [2.21, 6.704, 17.48], [2.055, 7.696, 21.324], [7.288, 2.409, 23.288], [3.803, 7.658, 23.281], [9.047, 5.175, 21.533], [2.06, 7.978, 19.179], [3.796, 1.038, 21.808], [0.219, 5.167, 18.106], [0.338, 6.564, 19.609], [5.726, 1.468, 17.61], [1.99, 1.397, 17.734], [0.304, 7.655, 23.28], [3.832, 3.818, 19.389], [2.047, 5.169, 21.523], [9.047, 8.954, 22.913], [2.049, 9.382, 17.64], [5.522, 6.552, 17.802], [0.297, 10.096, 23.339], [7.284, 5.283, 18.045], [3.7, 0.115, 17.928], [7.252, 3.855, 19.551], [2.044, -0.079, 21.519], [0.295, 1.037, 21.813], [2.045, 3.701, 22.916], [7.3, 5.509, 15.847], [5.548, 7.7, 21.324], [3.782, 4.486, 16.031], [0.303, 0.225, 15.826], [5.397, 7.461, 14.871], [0.053, 7.913, 15.199], [3.934, 1.037, 15.91], [6.719, 6.534, 14.537], [5.24, 9.729, 15.19], [8.036, 7.626, 14.53], [5.934, 3.2, 14.129], [-0.006, 5.492, 12.37], [1.978, 4.153, 17.679], [9.184, 9.521, 15.293], [5.372, 9.399, 17.464], [7.263, 9.078, 19.25], [9.395, 6.249, 15.456], [5.658, 4.029, 17.608], [2.108, 0.691, 14.836], [3.15, 9.289, 15.09], [5.246, 0.263, 13.381], [2.07, 7.676, 15.516], [2.04, 4.433, 15.527], [5.087, 2.779, 15.874]]}, "run_times": ["melt and quench of 2 cells with the learned potential PET-MAD, 64 runs (166 atoms): 2,128 to 5,548 s each on 4 vCPUs (AMD EPYC, Intel Xeon).", "r²SCAN relaxation, 127 runs (166 atoms): 118 to 1,987 s each on 16 vCPUs (AMD EPYC, Intel Xeon).", "HSE06 single point, 4 runs (166 atoms): 522 to 996 s each on 16 vCPUs (AMD EPYC, Intel Xeon)."]}